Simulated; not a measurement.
{"formula": "Ni4PtZn5", "space_group": "P4/mmm", "property": "Bader charges", "method": {"name": "r²SCAN, with Bader's analysis of the density", "program": "our DFT code", "known_error": "In our tests on over 100 crystals, our DFT code's and VASP's mean charges of an element differed by 0.01 e in the median, and by about 0.3 e at most, in perchlorates, where our DFT code's match a calculation with all the electrons."}, "notes": ["Sites are numbered by element in the order of the structure's list, and are given only where an element's atoms differ by 0.05 e or more.", "A Bader charge is not an oxidation state: in a salt it's usually smaller, and in an alloy it also counts how the atoms share the space.", "Our own script averages the atoms' charges, and gives any maximum of the density on a bond between two like atoms of a non-metal or metalloid to those atoms.", "Electrons between the atoms, as in an electride, count as an atom's unless the density has a maximum there.", "The values leave out spin–orbit coupling."], "values": {"mean_charges_e": {"Ni": -0.23, "Pt": -0.64, "Zn": 0.32}, "charges_of_unlike_sites_e": {"Zn1": 0.23, "Zn2": 0.44, "Zn3": 0.24}, "mean_basin_volumes_Å3": {"Ni": 12.2, "Pt": 17.5, "Zn": 11.0}}, "structure": {"cell": {"a": 2.76, "c": 15.902}, "sites": [["Ni", "2g", 0, 0, 0.212], ["Ni", "2g", 0, 0, 0.404], ["Pt", "1a", 0, 0, 0], ["Zn", "1d", 0.5, 0.5, 0.5], ["Zn", "2h", 0.5, 0.5, 0.1137], ["Zn", "2h", 0.5, 0.5, 0.3076]], "relaxed_in": "r²SCAN", "starting_structure": "a calculated one from the Alexandria database"}, "ground_state": {"method": "r²SCAN", "program": "our DFT code", "energy_above_hull_meV_per_atom": 17, "magnetic_order": "none"}, "run_times": {"this_property": ["Our DFT code, r²SCAN single point with Bader charges (10 atoms, 784 k-points): 49 s on 4 vCPUs (AMD EPYC)."]}}